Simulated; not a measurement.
{"formula": "C8H6AgN3O2", "space_group": "P2_1/c", "property": "band gap", "method": {"name": "HSE06, without phonons or spin–orbit coupling, but for the values that name the coupling", "program": "dft", "known_error": "In our tests on 80 compounds of Cu or Ag, HSE06 missed the measured gap by 0.35 eV on average, and was usually too narrow."}, "values": {"band_gap_eV": 3.64, "gap_type": "direct", "valence_top_at": "Γ", "conduction_bottom_at": "Γ", "least_direct_gap_eV": 3.64, "band_gap_with_spin_orbit_eV": 3.62}, "structure": {"cell": {"a": 13.691, "b": 4.366, "c": 16.233, "beta": 124}, "sites": [["Ag", "4e", 0.1277, 0.1883, 0.3435], ["C", "4e", 0.1202, 0.6325, 0.1212], ["C", "4e", 0.1584, 0.6595, 0.7103], ["C", "4e", 0.2764, 0.6544, 0.0842], ["C", "4e", 0.2821, 0.674, 0.514], ["C", "4e", 0.3675, 0.0372, 0.6531], ["C", "4e", 0.3816, 0.683, 0.5103], ["C", "4e", 0.4663, 0.0381, 0.6501], ["C", "4e", 0.4738, 0.6371, 0.0808], ["O", "4e", 0.0966, 0.6936, 0.7464], ["O", "4e", 0.2414, 0.0207, 0.2408], ["N", "4e", 0.1129, 0.5721, 0.492], ["N", "4e", 0.1692, 0.7249, 0.0661], ["N", "4e", 0.1794, 0.5113, 0.4597], ["H", "4e", 0.0247, 0.6393, 0.0713], ["H", "4e", 0.1491, 0.101, 0.648], ["H", "4e", 0.3605, 0.1751, 0.7051], ["H", "4e", 0.3851, 0.5528, 0.4551], ["H", "4e", 0.445, 0.1244, 0.4157], ["H", "4e", 0.4584, 0.6764, 0.7974]], "relaxed_in": "r²SCAN+rVV10", "starting_structure": "a measured one from the Crystallography Open Database"}, "ground_state": {"method": "r²SCAN+rVV10", "program": "dft", "energy_above_hull_meV_per_atom": 289, "band_gap_eV": 2.51, "magnetic_order": "none"}, "notes_on_the_results": {"notes": ["The gap with spin–orbit coupling is HSE06's, less the 0.02 eV that the coupling takes from the gap in r²SCAN on this structure.", "The remaining notes are on the crystal's structure and ground state.", "Its volume ends 6% smaller than in the measured structure from which it began. The calculation leaves out thermal and zero-point expansion."]}, "run_times": {"this_property": ["HSE06 single point with band energies (80 atoms, 15 k-points, bands at 7 k-points): 58 s on 32 vCPUs (AMD EPYC).", "r²SCAN single point, 2 runs (80 atoms): 11 s (18 k-points) and 23 s (56 k-points) on 16 vCPUs (AMD EPYC).", "r²SCAN single point with band energies, 2 runs (80 atoms, 18 k-points): 14 s (bands at 5 k-points) and 30 s (bands at 39 k-points) on 16 vCPUs (AMD EPYC).", "r²SCAN+SOC single point with band energies (80 atoms, 18 k-points, with a search for the band edges over many further k-points): 45 s on 16 vCPUs (AMD EPYC).", "Together these used 64 vCPU-minutes.", "Of these, the runs added for a study of the band edges with spin–orbit coupling (methods run: r²SCAN, r²SCAN+SOC) used 33 vCPU-minutes.", "A calculation may also rest on runs that weren't added for it."]}}